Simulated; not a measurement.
{"formula": "Ti7Ga2", "space_group": "P-3m1", "property": "magnetic ground state among collinear orders", "method": {"name": "r²SCAN", "program": "dft", "known_error": "On metals with no moment on V to Ni or in an f shell in our tests, it told rightly whether a magnet has a net moment or is an antiferromagnet in 4 of 7, gave moments to 7 of 18 that have no magnetic order, and made weak magnets' moments several times too large. Its competing phases and elements may have used any of our builds. Put on one zero, their energies agreed within 0.13 meV per atom in nine of ten, but about one magnetic run in fifty ended in another state."}, "notes": ["The moments are spins alone, and a site's is that within a sphere whose radius is about 0.4 of its atom's shortest bond.", "A label such as Ti1 counts that element's sites, in the structure's order."], "caution": "Some of these results are doubtful; see the notes after them.", "values": {"magnetic_order": "ferrimagnetic", "kind_of_order_is_decided_in_this_method": false, "net_moment_μB_per_formula_unit": 1.54, "magnetisation_T": 0.12, "site_moments_μB": {"Ti1": 0.12, "Ti2": 0.63, "Ti3": 0.32, "Ti4": -0.43}, "spin_polarisation_at_fermi_level_percent": -14, "list_of_orders": [{"order": "the ground state's order (spins opposed in none of the Ti4–Ti4 pairs at 2.64 Å, all of the Ti2–Ti4 pairs at 2.86 Å, none of the Ti3–Ti3 pairs at 4.03 Å and none of the Ti2–Ti2 pairs at 5.63 Å)", "energy_meV_per_magnetic_atom": 0}, {"order": "spins opposed in all of the Ti4–Ti4 pairs at 2.64 Å, none of the Ti2–Ti4 pairs at 2.86 Å and none of the Ti2–Ti2 pairs at 5.63 Å (0.5 μB on only 2/3 of the Ti)", "energy_meV_per_magnetic_atom": 2.3}, {"order": "spins opposed in none of the Ti4–Ti4 pairs at 2.64 Å, all of the Ti2–Ti4 pairs at 2.86 Å, all of the Ti3–Ti3 pairs at 4.03 Å and all of the Ti2–Ti2 pairs at 5.63 Å", "energy_meV_per_magnetic_atom": 2.4}]}, "structure": {"cell": {"a": 4.51, "c": 8.432}, "sites": [["Ti", "1a", 0, 0, 0], ["Ti", "2c", 0, 0, 0.3336], ["Ti", "2d", "1/3", "2/3", 0.182], ["Ti", "2d", "1/3", "2/3", 0.5273], ["Ga", "2d", "1/3", "2/3", 0.8519]], "relaxed_in": "r²SCAN", "starting_structure": "a calculated one from the Alexandria database"}, "ground_state": {"method": "r²SCAN", "program": "dft", "energy_above_hull_meV_per_atom": 46}, "notes_on_the_results": {"notes": ["By their coarse meshes of k-points, the list's energies can be several meV off.", "The polarisation is averaged over about 0.1 eV, and is negative since it favours the minority spin.", "The magnetic order is undecided, since the lowest states are too close to rank with confidence. One of them has opposed spins and no net moment, and the values are for another. Spins are parallel out to 2.81 Å, and opposed in all of the Ti2–Ti4 pairs at 2.86 Å and in none of the Ti2–Ti3 pairs at 2.90 Å. DFT often gives a metal weak moments that the real one lacks, so this one's may not be real.", "No state is clearly lower than this one, of those found from 44 collinear starts. The list's distances and energies, per magnetic atom, are from rougher runs with fewer k-points, on the structure relaxed from parallel spins. Some spins of a parallel start turned over by themselves, so there is no relaxed parallel state to compare with. The list leaves out further states, from +4.4 up. The atoms that count as magnetic here are 6/7 of the Ti."]}}